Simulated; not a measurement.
{"formula": "La2Fe2B2C", "space_group": "C2/m", "property": "magnetic ground state among collinear orders", "method": {"name": "r²SCAN", "program": "dft", "known_error": "On metals of V to Ni other than oxides and halides in our tests, it told rightly whether a magnet has a net moment or is an antiferromagnet in 82 of 96, made strong magnets' net moments 14% too large on average, and gave moments to 13 of 22 that have no magnetic order. Its competing phases and elements may have used any of our builds. Put on one zero, their energies agreed within 0.13 meV per atom in nine of ten, but about one magnetic run in fifty ended in another state."}, "notes": ["The moments are spins alone, and a site's is that within a sphere whose radius is about 0.4 of its atom's shortest bond.", "r²SCAN puts the magnetic metals Cr, Fe and Co too low in energy beside many of their compounds, so one that has been made can seem unstable, most of all where that element is among its competing phases.", "Plain r²SCAN's moments in the antiferromagnetic metals that we tested were about right where the measured ones are large, but 1 to 2 μB too high where those are about 2 μB or less. Plain r²SCAN also gives moments, small or large, to many metals that have no magnetic order."], "caution": "Some of these results are doubtful; see the notes after them.", "structure": {"cell": {"a": 10.43, "b": 3.676, "c": 6.809, "beta": 124.35}, "sites": [["La", "4i", 0.4401, 0, 0.6849], ["Fe", "4i", 0.1971, 0, 0.0802], ["B", "4i", 0.2131, 0, 0.7987], ["C", "2a", 0, 0, 0]], "relaxed_in": "r²SCAN", "starting_structure": "a calculated one from the Alexandria database"}, "values": {"magnetic_order": "antiferromagnetic", "kind_of_order_is_decided_in_this_method": true, "net_moment_μB_per_formula_unit": 0.0, "site_moments_μB": {"Fe": [1.06, -1.06], "B": [0.1, -0.1]}, "list_of_orders": [{"order": "the ground state's order (spins opposed in none of the Fe–Fe pairs at 2.67 Å, all at 3.61 Å and all at 5.49 Å)", "energy_meV_per_magnetic_atom": -37}, {"order": "spins opposed in all of the Fe–Fe pairs at 2.67 Å, all at 3.61 Å and all at 5.49 Å", "energy_meV_per_magnetic_atom": -28}, {"order": "spins opposed in none of the Fe–Fe pairs at 2.67 Å, all at 3.61 Å and none at 5.49 Å", "energy_meV_per_magnetic_atom": -26}, {"order": "spins opposed in half of the Fe–Fe pairs at 2.67 Å, all at 3.61 Å and half at 5.49 Å (0.7 μB on Fe)", "energy_meV_per_magnetic_atom": -5.9}, {"order": "no moments", "energy_meV_per_magnetic_atom": 0}]}, "ground_state": {"method": "r²SCAN", "program": "dft", "energy_above_hull_meV_per_atom": 106}, "notes_on_the_results": {"notes": ["By their coarse meshes of k-points, the list's energies can be several meV off.", "Spins are parallel out to 2.67 Å, and opposed in all of the Fe–Fe pairs at 3.61 Å and in none at 3.68 Å.", "This is the lowest state found from 26 collinear starts. The list's distances and energies, per Fe, are from rougher runs with fewer k-points, on one structure close to the final one. With the two compared states relaxed and with the full k-points, this state lies 23 meV per Fe below the state without moments."]}}